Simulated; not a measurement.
{"formula": "Ti3SnB", "space_group": "P6_3/mmc", "property": "plasma frequency and Fermi velocity", "method": {"name": "r²SCAN", "program": "The DFT code and BoltzTraP2 26.3.1", "known_error": "In our tests on 28 metals, its plasma frequencies missed the measured ones by 13% in the median and were mostly too high, most of all in the magnets Fe and FeSn, at 1.7 and 2.6 times the measured."}, "notes": ["BoltzTraP2 interpolated the bands from 270 irreducible k-points. The sums over the Fermi surface are at 300 K, without spin–orbit coupling. The plasma frequency is Drude's, unscreened. All electrons are taken to have one mean free path λ, which isn't calculated. Correlations that make electrons heavier are left out."], "values": {"plasma_frequency_eV": 2.64, "rms_fermi_velocity_1e5_m_per_s": 3.07, "resistivity_times_mean_free_path_1e-16_ohm_m2": 22.2, "lowest_plasma_frequency_eV": 2.23, "highest_plasma_frequency_eV": 3.3, "resistivity_times_mean_free_path_along_best_axis_1e-16_ohm_m2": 14.0, "resistivity_times_mean_free_path_along_worst_axis_1e-16_ohm_m2": 31.5}, "structure": {"cell": {"a": 6.036, "c": 4.931}, "sites": [["Ti", "6h", 0.8294, 0.6588, 0.25], ["Sn", "2c", "1/3", "2/3", 0.25], ["B", "2a", 0, 0, 0]], "relaxed_in": "r²SCAN", "starting_structure": "a calculated one from the Alexandria database"}, "ground_state": {"method": "r²SCAN", "program": "dft", "energy_above_hull_meV_per_atom": 39, "magnetic_order": "none"}, "notes_on_the_results": {"notes": ["The plasma frequency is 2.23 eV in the ab plane and 3.30 along c, with a root mean square of 2.64. On their own k-mesh, these sums have 0.44 states per eV and atom at the Fermi level.", "The resistivity times λ is 31.5 × 10⁻¹⁶ Ω m² in the ab plane and 14.0 along c, with a harmonic mean of 22.2."]}, "run_times": {"this_property": ["r²SCAN single point with band energies, 2 runs (10 atoms, 392 k-points): 8 s (bands at 60 k-points) and 11 s (bands at 112 k-points) on 4 vCPUs (AMD EPYC).", "r²SCAN single point with band energies, 3 runs (10 atoms, 392 k-points): from 7 s (bands at 270 k-points) to 14 s (bands at 320 k-points) on 16 vCPUs (AMD EPYC), summing to 33 s.", "BoltzTraP2, band interpolation and Boltzmann transport, 3 runs (10 atoms, 5 bands): from 3 s (60 irreducible k-points) to 5 s (270 irreducible k-points) on 4 vCPUs (AMD EPYC), summing to 11 s.", "Together these used 11 vCPU-minutes."]}}